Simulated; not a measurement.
{"formula": "WSi2", "space_group": "P6_222", "property": "self-trapping of a carrier as a small polaron", "of": {"carrier": "electron"}, "method": {"name": "r²SCAN supercell at one k-point, searched from several distortions in PBEsol, with the carrier's self-interaction avoided by taking its energy from an orbital of the distorted, neutral cell and its forces from a run with a twentieth of it", "program": "VASP 6.6.1, with our DFT code for the permittivities", "known_error": "In 34 cases in oxides and halides, of which only three were free holes, it agreed with measurement on whether a carrier traps itself."}, "notes": ["A starting distortion around a single atom was calculated for W, and for no other element.", "The values leave out spin–orbit coupling.", "The remaining notes are on the crystal's structure and ground state.", "A real form can lie above another if it is made at high pressure or temperature. DFT can also misrank two forms, as r²SCAN puts rutile above anatase, and hcp Co above bcc.", "In an intermetallic compound, boride, carbide or silicide of a transition metal, the gap in r²SCAN can be too wide as well as too narrow."], "values": {"trapping_energy_eV": 0.0}, "structure": {"cell": {"a": 4.58, "c": 6.609}, "sites": [["W", "3c", 0.5, 0, 0], ["Si", "6i", 0.1636, 0.3272, 0]], "relaxed_in": "r²SCAN", "starting_structure": "a calculated one from the Materials Project"}, "ground_state": {"method": "r²SCAN", "program": "our DFT code", "energy_above_hull_meV_per_atom": 72, "magnetic_order": "none"}, "notes_on_the_results": {"notes": ["The supercell has 72 atoms, and its images lie 10.3 Å apart. In that cell, at one mean-value k-point, away from Γ, VASP relaxed three starting distortions with PBEsol, in which none bound the electron, and then the likeliest of them with r²SCAN. In r²SCAN, at that k-point, the undistorted cell's lowest empty orbital is 50% on W and 50% on Si, counting only what lies within spheres about the atoms, which would miss much of it if it is s-like.", "No self-trapped electron was found. From the likeliest starting structure it spread too far to count as localised in both functionals, even when the forces that it exerts on the atoms were artificially increased. So the trapping energy is given as 0. A large polaron, wider than the cell, isn't ruled out.", "The remaining notes are on the crystal's structure and ground state.", "The crystal lies 72 meV per atom above another structure of this formula, a measured one (COD 1532195) in space group I4/mmm."]}, "run_times": {"this_property": ["Our DFT code, r²SCAN single point (9 atoms, 100 k-points): 5 s on 4 vCPUs (AMD EPYC).", "Our DFT code, r²SCAN DFPT Γ-point phonons, permittivity and Born charges with their ground state (9 atoms, 245 k-points, 700-point k-mesh for the density and further k-points of its own for the field's response): 25 s on 16 vCPUs (AMD EPYC)."]}}